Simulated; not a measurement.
{"what": "The passage of one Fe atom through monolayer 1T-SnS₂ with one S vacancy in the upper face.", "series": ["Metals through monolayer 1T-SnS₂ with one S vacancy in the upper face (the metal changes)", "Fe through openings in monolayer 1T-SnS₂ (the opening changes)", "Fe through sheets with one chalcogen vacancy in the upper face (the sheet changes)"], "method": "Plane-wave PAW DFT in our DFT code, with a smooth cutoff about 510 eV, Gaussian smearing of 0.01 eV, a dipole correction and a search for lower electronic states at each minimum and top. Structures, and every value that names no other method, are from r²SCAN+rVV10 on Γ alone, at its own lattice constant. The values of HSE06+rVV10, rev-vdW-DF2, RPBE are single points at those structures, and not their own minima or saddles. HSE06's rVV10 has our DFT code's own fitted damping. RPBE has no dispersion. Each value under energies includes the change that r²SCAN+rVV10 gave on a Γ-centred 3×3 k-mesh. The periodic cell is neutral, with one guest, and the sheet free-standing, with no substrate, metal film or field. Energies are static, with no zero-point or thermal terms, and with collinear spin and no spin–orbit coupling.", "search": "The learned potential PET-MAD-S 1.6 proposed the structures: it dropped the atom on up to ten spots of each face (or of one, where they're alike) and put it at 16 random places in the sheet, all within 2.7 Å of the defect's middle, and relaxed 14 ways through, of which 3 had their minima relaxed in DFT. The minima and tops given here were then relaxed in r²SCAN+rVV10, with every atom free and the cell fixed, the tops by a climbing elastic band. The atom was also dropped into the widest channel, and straight over the potential's best landing, in r²SCAN+rVV10 itself. The path is the lowest over all those hops, which may be joined through copies by symmetry. Hops that looked far lower than the highest weren't climbed. No path was tried on which the atom stays behind in place of one of the sheet's, so a lower route may exist. The landings and the path were chosen on the coarser k-mesh. In choosing the deepest minimum, two more within 0.15 eV of the lowest were also compared on the finer one.", "lab_check": "The barriers are unchecked, as we found no measured one for a metal's passage through a known opening. Against related measurements, mostly on supported sheets or bulk crystals, r²SCAN+rVV10 missed two of our marks. Taking a top under the free atom's energy plus 0.3 eV as passable, it gave 4 of 5 reported outcomes (3 of them inferred with DFT's help), but not the only one that was blocked, Au at bilayer silica. For K on graphene it gave a binding 46% (0.46 eV) stronger, and a height just over 7% lower, than those on graphite, against marks of 25% and 7%. It met our marks on 6 bond lengths in graphene's holes (1.2% off on average; 4 are EXAFS fits of N-doped carbon powders) and on adatoms' sites and magnetism (5 of 6 right, but not Co's site).", "known_errors": "The search can miss a lower path or minimum. A second one, with other random starts and twice the effort, moved 5 of 58 random cases' barriers by over 0.1 eV: one down by 0.4 eV (53%), and four up by 8 to 14%. Another learned potential led DFT to a barrier over 0.1 eV lower in 2 of 27 (by 4 to 5%), and to such a deeper minimum in 1 of 28 (by 7% of its binding). Cells about twice as large moved 10 barriers by 0.05 eV on average (1.5% of their mean, but 45% of the smallest), and their binding energies by up to 7%, though the cases that depend most on the k-mesh weren't among them. In 4 cases VASP, on the same structures, differed by up to 0.02 eV in the barrier (at most 8%) and up to 0.13 eV in the binding energy (29% of that one).", "definitions": "A minimum counts if the guest has pulled none of the sheet's atoms from its place and lies within 3.5 Å of the defect's axis, or else only where no other was found. A landing is the lowest such one that an atom dropped from that side relaxed into, which can lie within the sheet, or at which the proposed paths stopped at over 2.0 Å from the middle on that side, if the way from there has the same top. A barrier is the path's top over that landing, so it leaves out the energy to get away again afterwards. The binding energy is the free atom's and the empty sheet's, less that of the deepest minimum that counts, which needn't lie on the path. A height is over the sheet's middle plane, as that lies about the atom. The solid metal is bcc Fe. An atom is out of its place if it has lost over half of its bonds or, except at a landing, if the guest has taken its site. Such exchanges weren't searched for, and can lie much deeper.", "empty_sheet": {"cell": "Sn16S31", "unstrained_lattice_constant_A": 3.655, "faces_are_alike": false, "widest_straight_channel_radius_to_the_nuclei_A": 1.97, "cell_moment_muB": {"r²SCAN+rVV10": 0.0, "HSE06+rVV10": 0.0, "rev-vdW-DF2": 0.0, "RPBE": 0.0}, "highest_filled_and_lowest_empty_level_from_the_upper_vacuum_eV": {"r²SCAN+rVV10": [-6.21, -5.1], "HSE06+rVV10": [-6.47, -4.92]}, "about": "This is the lowest form that was found from starts near the plain cut. One whose atoms have hopped to other sites could be lower.", "largest_move_as_the_opening_relaxed_A": 0.54}, "free_atom_moment_muB": {"r²SCAN+rVV10": 4.0, "HSE06+rVV10": 4.0, "rev-vdW-DF2": 4.0, "RPBE": 4.0}, "energies": {"barrier_from_above_eV": {"r²SCAN+rVV10": 1.16, "HSE06+rVV10": 1.44, "rev-vdW-DF2": 0.54, "RPBE": 0.68}, "barrier_from_below_eV": {"r²SCAN+rVV10": 2.18, "HSE06+rVV10": 2.71, "rev-vdW-DF2": 1.33, "RPBE": 1.57}, "binding_energy_eV": {"r²SCAN+rVV10": 4.8, "HSE06+rVV10": 3.73, "rev-vdW-DF2": 5.13, "RPBE": 4.31}, "top_over_the_free_atom_eV": {"r²SCAN+rVV10": -2.45, "HSE06+rVV10": -1.16, "rev-vdW-DF2": -3.38, "RPBE": -2.41}, "top_over_the_deepest_minimum_eV": {"r²SCAN+rVV10": 2.35, "HSE06+rVV10": 2.56, "rev-vdW-DF2": 1.75, "RPBE": 1.9}, "deepest_minimum_over_the_solid_metal_eV": {"r²SCAN+rVV10": 0.09}, "top_over_the_solid_metal_eV": {"r²SCAN+rVV10": 2.44}, "deepest_minimum_over_an_adatom_on_the_perfect_sheet_eV": {"r²SCAN+rVV10": -1.14, "HSE06+rVV10": -0.74, "rev-vdW-DF2": -1.25, "RPBE": -1.16}, "top_over_an_adatom_on_the_perfect_sheet_eV": {"r²SCAN+rVV10": 1.21, "HSE06+rVV10": 1.82, "rev-vdW-DF2": 0.5, "RPBE": 0.73}}, "rates": {"about": "log₁₀ of the passages a second of an atom at the upper landing, by Arrhenius's law with an assumed, and not calculated, attempt frequency of 10¹³ per second. It leaves out getting away on the far side, and the atom's leaving by easier ways.", "at_100_C": {"r²SCAN+rVV10": -2.7, "HSE06+rVV10": -6.4, "rev-vdW-DF2": 5.7, "RPBE": 3.8, "spread_in_decades": 12.2}, "at_400_C": {"r²SCAN+rVV10": 4.3, "HSE06+rVV10": 2.2, "rev-vdW-DF2": 9.0, "RPBE": 7.9, "spread_in_decades": 6.7}}, "landing_from_above": {"height_A": 0.91, "nearest_neighbours_A": {"S": [2.21, 2.21, 2.48], "Sn": [2.52, 2.54, 2.54]}, "guest_hirshfeld_moment_muB": 2.59, "guest_bader_charge_e": 0.62, "sheet_bonds_opened": ["S–Sn from 2.55 to 3.12 Å", "S–Sn from 2.58 to 3.12 Å"], "sheet_bonds_made": ["S–Sn from 2.90 to 2.49 Å"], "largest_move_of_a_sheet_atom_A": 0.72, "cell_moment_muB": {"r²SCAN+rVV10": 2.0, "HSE06+rVV10": 2.0, "rev-vdW-DF2": 2.0, "RPBE": 2.0}, "highest_filled_and_lowest_empty_level_from_the_upper_vacuum_eV": {"r²SCAN+rVV10": [-5.81, -5.32], "HSE06+rVV10": [-5.96, -5.16]}}, "landing_from_below": {"nearest_neighbours_A": {"S": [2.17, 2.23, 2.24], "Sn": [2.72]}, "guest_hirshfeld_moment_muB": 3.28, "guest_bader_charge_e": 0.93, "sheet_bonds_opened": ["S–Sn from 2.64 to 3.79 Å"], "largest_move_of_a_sheet_atom_A": 0.66, "cell_moment_muB": {"r²SCAN+rVV10": 4.0, "HSE06+rVV10": 4.0, "rev-vdW-DF2": 4.0, "RPBE": 4.0}, "highest_filled_and_lowest_empty_level_from_the_upper_vacuum_eV": {"r²SCAN+rVV10": [-5.64, -5.18], "HSE06+rVV10": [-5.82, -4.93]}}, "deepest_minimum": {"height_A": -0.9, "nearest_neighbours_A": {"S": [2.26, 2.31, 2.31], "Sn": [2.49, 2.49, 2.54]}, "guest_hirshfeld_moment_muB": 2.04, "guest_bader_charge_e": 0.55, "sheet_bonds_opened": ["S–Sn from 2.44 to 2.96 Å", "S–Sn from 2.55 to 3.06 Å"], "largest_move_of_a_sheet_atom_A": 0.67, "cell_moment_muB": {"r²SCAN+rVV10": 2.0, "HSE06+rVV10": 2.0, "rev-vdW-DF2": 2.0, "RPBE": 2.0}, "highest_filled_and_lowest_empty_level_from_the_upper_vacuum_eV": {"r²SCAN+rVV10": [-5.72, -5.04], "HSE06+rVV10": [-6.38, -4.82]}}, "top_of_the_path": {"height_A": 0.26, "nearest_neighbours_A": {"S": [2.09, 2.27, 2.31], "Sn": [2.41, 2.52, 2.63]}, "guest_hirshfeld_moment_muB": 1.79, "guest_bader_charge_e": 0.48, "sheet_bonds_opened": ["S–Sn from 2.64 to 3.83 Å", "S–Sn from 2.55 to 3.28 Å", "S–Sn from 2.44 to 3.36 Å"], "largest_move_of_a_sheet_atom_A": 1.09, "cell_moment_muB": {"r²SCAN+rVV10": 2.0, "HSE06+rVV10": 2.0, "rev-vdW-DF2": 2.0, "RPBE": 2.0}, "highest_filled_and_lowest_empty_level_from_the_upper_vacuum_eV": {"r²SCAN+rVV10": [-5.41, -5.05], "HSE06+rVV10": [-5.56, -4.89]}, "energy_of_bending_the_sheet_alone_eV": 3.9}, "path": {"about": "From above to below, in r²SCAN+rVV10, without the finer mesh. Energies count from the landing from above, and the images' include the smearing's entropy.", "steps": [{"minimum_eV": 0.0, "height_A": 0.91, "nearest_neighbours_A": {"S": [2.21, 2.21, 2.48], "Sn": [2.52, 2.54, 2.54]}}, {"hop": "climbed", "images_height_A": [0.91, 0.71, 0.53, 0.26, 0.42], "images_eV": [0.0, 0.16, 0.57, 1.01, 0.95], "images_cell_moment_muB": [2.0, 2.0, 2.0, 2.0, 2.0]}, {"minimum_eV": 0.95, "height_A": 0.42, "nearest_neighbours_A": {"S": [2.16, 2.25, 2.3], "Sn": [2.42, 2.53, 2.63]}}, {"hop": "climbed", "images_height_A": [0.42, 0.26, 0.68, 0.63, -0.17, -0.61, -0.68, -1.0, -0.6], "images_eV": [0.95, 1.01, 0.52, 0.52, 0.27, -0.72, -0.97, -0.85, -1.11], "images_cell_moment_muB": [2.0, 2.0, 4.0, 4.0, 4.0, 4.0, 4.0, 4.0, 4.0], "its_dips_relaxed": [{"minimum_eV": -0.97, "height_A": -0.67, "nearest_neighbours_A": {"S": [2.25, 2.31, 2.33, 2.47], "Sn": [2.82]}}]}, {"minimum_eV": -1.11, "height_A": -0.6, "nearest_neighbours_A": {"S": [2.25, 2.32, 2.33, 2.42], "Sn": [2.87]}}, {"hop": "climbed", "top_eV": -0.88, "images_height_A": [-0.6, -0.79, -1.08, -1.86, -1.99], "images_eV": [-1.11, -1.02, -0.88, -0.94, -0.97], "images_cell_moment_muB": [4.0, 4.0, 4.0, 4.0, 4.0]}, {"minimum_eV": -0.97, "nearest_neighbours_A": {"S": [2.17, 2.23, 2.24], "Sn": [2.72]}}], "crosses_this_far_from_the_axis_A": 2.0, "higher_paths_tops_eV": [1.79, 1.79]}, "structures": {"about": "Cartesian positions in Å, from r²SCAN+rVV10, of the guest and of 24 of the sheet's atoms about its way.", "cell": [[14.62, 0.0, 0.0], [-7.31, 12.662, 0.0], [0.0, 0.0, 17.0]], "empty": ["Sn -1.66 0.96 0.51", "S -1.89 -1.12 -1.50", "Sn -3.61 4.19 0.14", "S -1.78 3.39 1.67", "S -3.45 1.99 -1.14", "Sn -0.08 -2.30 -0.35", "S 1.70 -3.05 1.30", "Sn 1.95 1.22 -0.35", "S 3.49 0.05 1.30", "S 1.73 -1.00 -1.58", "Sn -0.02 4.22 0.03", "S 1.86 3.09 1.40", "S 0.03 2.20 -1.50", "S 0.00 6.36 1.47", "S -1.86 5.27 -1.41", "Sn 3.62 -2.09 -0.10", "Sn 5.52 1.06 -0.05", "Sn 3.67 4.26 -0.01", "S 3.81 2.20 -1.63", "S 1.82 5.29 -1.45", "Sn -5.43 1.03 0.14", "S -3.83 -0.15 1.67", "Sn -3.67 -2.10 0.03", "S -1.75 -3.16 1.40"], "landing_from_above": ["Fe 0.00 2.39 0.74", "Sn -1.88 0.88 -0.04", "S -1.88 -1.10 -1.54", "Sn -3.63 4.19 0.08", "S -1.79 3.33 1.63", "S -3.64 2.08 -1.37", "Sn 0.00 -2.17 0.00", "S 1.88 -3.21 1.52", "Sn 1.88 0.88 -0.04", "S 3.65 -0.06 1.53", "S 1.88 -1.10 -1.54", "Sn 0.00 4.50 -0.63", "S 1.79 3.33 1.63", "S 0.00 2.29 -1.74", "S 0.00 6.27 1.22", "S -2.01 5.39 -1.66", "Sn 3.66 -2.14 0.03", "Sn 5.49 1.04 0.09", "Sn 3.63 4.19 0.08", "S 3.64 2.08 -1.37", "S 2.01 5.39 -1.66", "Sn -5.49 1.04 0.09", "S -3.65 -0.06 1.53", "Sn -3.66 -2.14 0.03", "S -1.88 -3.21 1.52"], "landing_from_below": ["Fe -1.84 1.09 -1.56", "Sn -1.44 0.87 1.12", "S -1.85 -1.15 -1.71", "Sn -3.65 4.23 0.02", "S -1.86 3.32 1.63", "S -3.77 2.20 -1.55", "Sn 0.05 -2.31 -0.45", "S 1.72 -3.12 1.32", "Sn 1.80 1.04 0.25", "S 3.81 -0.14 1.57", "S 1.84 -1.11 -1.58", "Sn 0.00 4.27 0.08", "S 1.82 3.40 1.61", "S -0.01 2.25 -1.51", "S 0.00 6.39 1.48", "S -1.82 5.26 -1.42", "Sn 3.65 -2.10 -0.04", "Sn 5.46 1.05 0.05", "Sn 3.63 4.22 0.06", "S 3.59 2.08 -1.32", "S 1.82 5.28 -1.44", "Sn -5.49 1.06 -0.02", "S -3.79 -0.10 1.53", "Sn -3.68 -2.09 -0.07", "S -1.71 -3.02 1.24"], "deepest_minimum": ["Fe -0.08 -0.04 -0.87", "Sn -1.94 1.11 0.31", "S -1.91 -1.10 -1.66", "Sn -3.67 4.24 0.03", "S -1.81 3.26 1.55", "S -3.59 2.08 -1.34", "Sn -0.01 -2.23 0.31", "S 1.92 -3.20 1.55", "Sn 1.96 1.13 0.09", "S 3.68 -0.03 1.49", "S 1.89 -0.93 -1.70", "Sn 0.00 4.16 -0.12", "S 1.82 3.20 1.49", "S 0.14 2.11 -1.69", "S -0.01 6.30 1.36", "S -1.87 5.25 -1.50", "Sn 3.60 -2.08 -0.12", "Sn 5.51 1.05 0.00", "Sn 3.67 4.24 0.00", "S 3.68 2.13 -1.43", "S 1.86 5.26 -1.51", "Sn -5.51 1.06 0.03", "S -3.74 -0.07 1.56", "Sn -3.64 -2.10 -0.08", "S -1.93 -3.20 1.56"], "top_of_the_path": ["Fe -0.04 2.44 0.32", "Sn -1.47 0.55 1.46", "S -1.76 -0.88 -0.98", "Sn -3.56 4.15 0.07", "S -1.78 3.18 1.64", "S -3.49 2.11 -1.39", "Sn -0.01 -2.39 -0.21", "S 1.78 -3.11 1.38", "Sn 1.91 1.00 -0.34", "S 3.57 0.03 1.31", "S 1.76 -1.19 -1.63", "Sn 0.04 4.64 -0.66", "S 1.74 3.26 1.46", "S -1.06 2.09 -1.47", "S 0.01 6.34 1.22", "S -2.03 5.46 -1.68", "Sn 3.66 -2.09 -0.10", "Sn 5.53 1.08 -0.07", "Sn 3.60 4.18 -0.01", "S 3.72 2.13 -1.62", "S 2.05 5.49 -1.74", "Sn -5.38 1.08 0.05", "S -3.85 -0.11 1.83", "Sn -3.62 -2.12 0.22", "S -1.73 -3.26 1.55"]}, "run_times": ["relaxation with r²SCAN+rVV10 in our DFT code (3 atoms): 7 s on 8 vCPUs (AMD EPYC).", "starting structures, relaxed by the learned potential PET-MAD-S 1.6 (47 atoms): 28 s on 4 vCPUs (AMD EPYC).", "r²SCAN+rVV10 relaxations in our DFT code, with searches for lower electronic states, 42 runs (47 to 48 atoms): 24 to 1,097 s each on 16 vCPUs (AMD EPYC, AMD EPYC 9755, Intel Xeon).", "a search for resting places and paths, by the learned potential PET-MAD-S 1.6 (48 atoms): 1,066 s on 8 vCPUs (AMD EPYC).", "r²SCAN+rVV10 climbing elastic band in our DFT code, with a search for lower electronic states at its top, 10 runs (48 atoms): 558 to 4,800 s each on 16 vCPUs (AMD EPYC, Intel Xeon).", "single points in our DFT code, with searches for lower electronic states, by r²SCAN+rVV10, rev-vdW-DF2, RPBE, 8 runs (1 to 48 atoms): 249 to 1,094 s each on 16 vCPUs (AMD EPYC, AMD EPYC 9755, Intel Xeon, Intel Xeon 6975P-C).", "HSE06+rVV10 single point in our DFT code, started from r²SCAN+rVV10's, with searches for lower electronic states, 4 runs (48 atoms): 27 to 36 s each on one H100.", "single points in our DFT code, with searches for lower electronic states, by r²SCAN+rVV10 (47 atoms): 532 s on 16 vCPUs (AMD EPYC).", "HSE06+rVV10 single point in our DFT code, started from r²SCAN+rVV10's, with searches for lower electronic states (1 atoms): 28 s on one H200.", "HSE06+rVV10 single point in our DFT code, started from r²SCAN+rVV10's, with searches for lower electronic states (47 atoms): 388 s on 16 vCPUs (AMD EPYC).", "r²SCAN+rVV10 relaxation of the solid metal in our DFT code (1 atoms): 9 s on 8 vCPUs (AMD EPYC)."]}